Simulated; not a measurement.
{"formula": "KIrCl6", "space_group": "F-43m", "property": "optical response and colour of a metal", "method": {"name": "r²SCAN+rVV10", "program": "dft", "known_error": "In our tests on 21 metals, its reflectance near 633 nm missed the measured one by 4 percentage points in the median, but by 19 to 28 in copper, TiN and AuAl₂, and in an earlier test by 38 in VN."}, "notes": ["The spectrum is that of independent particles, without local fields or spin–orbit coupling. The free electrons' damping isn't calculated, but taken as 0.1 eV. The transitions between bands are smeared by 0.1 eV, and their lifetimes, which would smooth peaks and dips, are left out.", "A reflectance is a flat surface's at normal incidence, and the colour is that of its mirror reflection in daylight. They and ε are means over polarisations. The film is free-standing and has that mean ε, and the sunlight is AM1.5G. The sphere is far smaller than the wavelength, and a value for a range is a mean over photon energy. The dip is the lowest clear local minimum from 390 to 750 nm, and its place is only rough.", "These are the figures of the magnetic order that is given, and can change much with that order. The plasma energy and colour can be far off if the moments are false.", "The lowest plasmon is taken as the first energy at which ε₁ rises through zero with an ε₂ under 2, or under 5 if that zero is sharp. The strongest peak of energy loss can lie far higher.", "The remaining notes are on the crystal's structure and ground state.", "Without a U, r²SCAN+rVV10 can turn an insulating oxide or halide with moments into a metal.", "The magnetic orders were compared without spin–orbit coupling, which is strong on Ir, and can change which is lowest.", "r²SCAN+rVV10 can give a metal moments that are too large, or that the real one lacks, and can choose the wrong order."], "caution": "The crystal's structure or ground state is in some doubt; see the notes after the results.", "values": {"unscreened_plasma_energy_of_free_electrons_eV": 1.42, "lowest_plasmon_eV": 0.67, "interband_onset_eV": null, "width_of_clear_window_above_plasmon_eV": 0.0, "reflectance_percent": {"450 nm": 10, "550 nm": 5, "633 nm": 5, "650 nm": 5}, "permittivity_at_633_nm": {"ε1": 2.1, "ε2": 0.81}, "dip_in_reflectance": {"wavelength_nm": 670, "reflectance_percent": 5}, "interband_ε2": {"0.5 eV": 0.51, "0.75 eV": 1.4, "1 eV": 3.0, "1.25 eV": 4.6, "1.5 eV": 2.3, "2 eV": 0.74, "3 eV": 0.35, "5 eV": 1.5}, "colour_CIELAB": {"L*": 28, "a*": 4, "b*": -16, "C*": 16}, "sunlight_absorbed_by_an_opaque_piece_percent": 86, "daylight_through_a_10_nm_film_percent": 95, "absorption_of_a_small_sphere_in_water_um2_per_um3": {"400 to 700 nm": 2.6, "700 to 1350 nm": 11}, "mean_interband_ε2_from_800_to_2500_nm": 2.7}, "structure": {"cell": {"a": 9.533}, "sites": [["K", "4a", 0, 0, 0], ["Ir", "4c", 0.25, 0.25, 0.25], ["Cl", "24g", 0.0087, 0.25, 0.25]], "relaxed_in": "r²SCAN+rVV10", "starting_structure": "a calculated one, made by putting other elements into a structure from the Materials Project or the Crystallography Open Database and relaxing it with the learned potential PET-OMat"}, "ground_state": {"method": "r²SCAN+rVV10", "program": "dft", "energy_above_hull_meV_per_atom": 44, "magnetic_order": "ferromagnetic"}, "notes_on_the_results": {"notes": ["With the transitions between bands, the lowest plasmon lies at 0.67 eV, where the mean ε₁ rises through zero and ε₂, with the free electrons' part, is 1.8.", "Up to 8 eV, the mean ε₂ of the transitions between bands has local peaks of 5.5 at 1.2 eV, 3.8 at 4.3 eV and 4.0 at 5.9 eV. It is already over 1 at 0.3 eV, the lowest energy that is looked at, so no onset is given. But it falls under 1 higher up. Counting only energies below 5 eV, it stays there longest from 1.80 eV, and that stretch ends at 3.36 eV. It is over 1 at the plasmon, so no clear window, in which it would stay under 1, opens there.", "Between 0.5 and 5 eV, a small sphere of it in water absorbs with its most prominent peak at 0.55 eV, where its cross-section for each volume is 34 μm² per μm³ and ε is −3.6 + 1.7i. The sphere's plasmon needs ε₁ near −3.5 and a small ε₂.", "The remaining notes are on the crystal's structure and ground state.", "Another structure of this formula, one from Alexandria in space group C2/c, lies 21 meV per atom below the crystal.", "Spin–orbit coupling takes the ground state's density of states at the Fermi level from 0.63 to 0.36 per eV per atom. So large a change may come from a sharp peak, and is then unreliable.", "By the formula's charges, its Ir has four 5d electrons, and in an octahedron spin–orbit coupling usually leaves such an ion with no moment (J = 0). So the real crystal may well have no moments on Ir, and no order of them. In our tests K₂OsBr₆ and Ba₂YIrO₆ kept their moments even with the coupling, though both are really non-magnetic (Warzanowski et al., doi:10.1103/PhysRevB.108.125120, 2023; and Hammerath et al., arXiv:1707.06027, 2017)."]}, "run_times": {"this_property": ["r²SCAN+rVV10 single point with independent-particle optics (8 atoms, 432 k-points, 100 bands, k·p interpolation between the k-points, spin-polarised): 71 s on 4 vCPUs (Intel Xeon)."]}}